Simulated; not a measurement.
{"formula": "Y4Ga2O9", "space_group": "P2_1/c", "property": "point defect", "of": {"defect": "interstitial H"}, "method": {"name": "HSE06 supercell at one k-point, with the atoms held where r²SCAN left them after a search in PBEsol, and corrected for its size", "program": "VASP 6.6.1, with our DFT code for the band gap and the permittivities, and pydefect 0.10.1 for the correction", "known_error": "Hydrogen's levels were 0.09 eV from measured ones on average in eight semiconductors, though in wide gaps it came out deep where a shallow state is also seen."}, "notes": ["Charges from +1 to −1 were calculated, in a supercell of 120 atoms whose images lie 11.4 Å apart. There, at one mean-value k-point, away from Γ, VASP relaxed eleven defect structures with PBEsol, and then, with r²SCAN, the best at each charge that the defect held. A relaxation stops, often at its first step in the second functional, once it is predicted to gain under 4 meV more in the first or 8 meV in the second, and that gain is counted. One that runs out of steps may have up to 50 meV left. The size correction (after Kumagai and Oba) uses a static permittivity of 12.8 to 14.7 by axis.", "Only its likeliest places were calculated, so a lower one may have been missed. Only the nearest neighbours are listed, so longer bonds may be left out.", "The remaining notes are on the crystal's structure and ground state.", "The gap in r²SCAN is typically 20 to 30% too narrow, by our tests."], "caution": "Some of these results are doubtful; see the notes after them.", "structure": {"cell": {"a": 7.359, "b": 10.535, "c": 11.307, "beta": 107.87}, "sites": [["Y", "4e", 0.0841, 0.115, 0.4095], ["Y", "4e", 0.236, 0.6183, 0.7201], ["Y", "4e", 0.2741, 0.1001, 0.7995], ["Y", "4e", 0.4079, 0.6309, 0.058], ["Ga", "4e", 0.0851, 0.6729, 0.3914], ["Ga", "4e", 0.4463, 0.1678, 0.1209], ["O", "4e", 0.0251, 0.5149, 0.3266], ["O", "4e", 0.0351, 0.2345, 0.7478], ["O", "4e", 0.1179, 0.7393, 0.5455], ["O", "4e", 0.1882, 0.0058, 0.6052], ["O", "4e", 0.3136, 0.2356, 0.9719], ["O", "4e", 0.3213, 0.7315, 0.387], ["O", "4e", 0.3342, 0.0009, 0.3915], ["O", "4e", 0.4333, -0.0018, 0.141], ["O", "4e", 0.4783, 0.2467, 0.7688]], "relaxed_in": "r²SCAN", "starting_structure": "a calculated one from the Materials Project"}, "values": {"host_band_gap_eV": 5.34, "stable_charges": [1, -1], "transition_levels": [{"charges": "+1/-1", "above_valence_band_eV": 3.6, "below_conduction_band_eV": 1.73}]}, "ground_state": {"method": "r²SCAN", "program": "our DFT code", "energy_above_hull_meV_per_atom": 29, "magnetic_order": "none"}, "notes_on_the_results": {"notes": ["VASP then ran HSE06 on three of the defect's structures and on the perfect cell, with the atoms held. Those are the states that were stable in r²SCAN or might become so, and the hybrid hasn't tested any other charge. The valence-band top is the perfect cell's highest level, moved by r²SCAN's step from its k-point to the true top, and the gap of 5.3 eV is HSE06's by our DFT code.", "As the Fermi level rises through the gap, the defect's charge goes from +1 to −1. (+1/−1) lies 3.60 eV above the valence-band top and 1.73 eV below the conduction-band bottom. It takes more than one electron at once (negative U), and there the charge 0 lies 0.95 eV higher.", "Counting from the valence-band top, the study from r²SCAN's energies, in the same gap, has (+1/−1) at 3.45 eV.", "At a charge of +1, it has 1 O at 1.09 Å, and one O atom has moved 1.4 Å towards it. At a charge of −1, it has 2 Ga at 1.69 to 1.75 Å.", "HSE06 often makes so wide a gap too narrow, by a few tenths of an eV or, in the widest, by over 2 eV, so levels may lie further from one edge or both than is given, and one just inside the true gap may be missed."]}, "run_times": {"this_property": ["Our DFT code, r²SCAN single point (60 atoms, 12 k-points): 13 s on 16 vCPUs (Intel Xeon).", "Our DFT code, HSE06 single point with band energies (60 atoms, 6 k-points, bands at 1 k-point): 2.7 min on 32 vCPUs (Intel Xeon).", "Our DFT code, r²SCAN single point with band energies (60 atoms, 24 k-points, bands at 4 k-points): 22 s on 16 vCPUs (Intel Xeon).", "Our DFT code, r²SCAN DFPT Γ-point phonons, permittivity and Born charges with their ground state (60 atoms, 12 k-points, further k-points of its own for the field's response): 8.4 min on 16 vCPUs (Intel Xeon).", "pydefect, finite-size charge corrections, 13 runs: 2 to 4 s each on 4 vCPUs (AMD EPYC), summing to 37 s.", "Its runs, timed or not, include those on the perfect crystal, and the semilocal search for the defect's structures."]}}